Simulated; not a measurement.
{"formula": "NaLaNb2O7", "space_group": "I-4m2", "property": "effective masses", "method": {"name": "r²SCAN without spin–orbit coupling or phonons, as the bare bands' conductivity masses, averaged over each edge's carriers at 300 K", "program": "The DFT code and BoltzTraP2 26.3.1", "known_error": "We have no test on bands as narrow as its holes', whose masses depend strongly on the functional, and whose real carriers often hop as small polarons, while in our tests the electrons' masses of 12 semiconductors were 8% off HSE06's."}, "notes": ["A carrier's mass is the harmonic mean over directions.", "The distance to the next band is the least at one k-point, among the states within 0.1 eV of the edge.", "Values are capped at 50 mₑ. A heavier mass is only rough, and the interpolation's noise can make it far too light.", "Coordinates of k are in the reciprocal axes of the conventional cell.", "The remaining notes are on the crystal's structure and ground state.", "The gap in r²SCAN is typically 20 to 30% too narrow, by our tests."], "structure": {"cell": {"a": 3.889, "c": 21.342}, "sites": [["Na", "2a", 0, 0, 0], ["La", "2c", 0, 0.5, 0.25], ["Nb", "4f", 0, 0.5, 0.6432], ["O", "2d", 0, 0.5, 0.75], ["O", "4e", 0, 0, 0.1626], ["O", "4e", 0, 0, 0.3361], ["O", "4f", 0, 0.5, 0.56]], "relaxed_in": "r²SCAN", "starting_structure": "a calculated one from the Materials Project"}, "values": {"electron_mass_mₑ": 0.57, "electron_masses_by_direction_mₑ": {"in the ab plane": 0.38, "along c": "over 50"}, "electron_density_of_states_mass_mₑ": 1.5, "effective_density_of_conduction_states_at_300_K_per_cm3": 4.5e+19, "conduction_bottom_at": "Γ", "distance_to_the_next_conduction_band_eV": 0.03, "hole_mass_mₑ": 3.1, "hole_masses_by_direction_mₑ": {"in the ab plane": 2.1, "along c": "over 50"}, "hole_density_of_states_mass_mₑ": 6.0, "effective_density_of_valence_states_at_300_K_per_cm3": 3.7e+20, "valence_top_at": "zone-boundary point k = (0.5, 0.5, 0)", "distance_to_the_next_valence_band_eV": 0.0}, "ground_state": {"method": "r²SCAN", "program": "dft", "energy_above_hull_meV_per_atom": 53, "magnetic_order": "none"}, "notes_on_the_results": {"notes": ["Electrons, whose edge lies at Γ: 0.38 mₑ in the ab plane and over 47000 along c, with a harmonic mean of 0.57. Their density-of-states mass, with all bands and valleys, is 1.47 mₑ. At the edge's own wavevector, the next band lies 0.04 eV higher. Among the states within 0.1 eV of the edge, that vertical distance falls to about 0.03 eV.", "Holes, whose edge lies at the zone-boundary point k = (0.5, 0.5, 0): 2.06 mₑ in the ab plane and 630 along c, with a harmonic mean of 3.09. Their density-of-states mass, with all bands and valleys, is 6.02 mₑ. At the edge's own wavevector, the next band lies 0.01 eV lower. Among the states within 0.1 eV of the edge, that vertical distance falls to zero."]}, "run_times": {"this_property": ["r²SCAN single point with band energies, 3 runs (11 atoms, 72 k-points): from 9 s (bands at 1 k-point) to 43 s (bands at 103 k-points) on 4 vCPUs (Intel Xeon), summing to 74 s.", "r²SCAN single point with band energies, 4 runs (11 atoms, 72 k-points): from 5 s (bands at 189 k-points) to 18 s (bands at 320 k-points) on 16 vCPUs, summing to 43 s.", "BoltzTraP2, band interpolation and Boltzmann transport (11 atoms, 5 bands, 472 irreducible k-points): 20 s on 4 vCPUs (AMD EPYC).", "Together these used 18 vCPU-minutes."]}}